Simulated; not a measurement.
{"formula": "La2Ni2Ga", "space_group": "C2/c", "property": "Bader charges", "method": {"name": "r²SCAN, with Bader's analysis of the density", "program": "our DFT code", "known_error": "In our tests on over 100 crystals, our DFT code's and VASP's mean charges of an element differed by 0.01 e in the median, and by about 0.3 e at most, in perchlorates, where our DFT code's match a calculation with all the electrons."}, "notes": ["A Bader charge is not an oxidation state: in a salt it's usually smaller, and in an alloy it also counts how the atoms share the space.", "Our own script averages the atoms' charges, and gives any maximum of the density on a bond between two like atoms of a non-metal or metalloid to those atoms.", "Electrons between the atoms, as in an electride, count as an atom's unless the density has a maximum there."], "values": {"mean_charges_e": {"La": 1.18, "Ni": -0.84, "Ga": -0.69}, "mean_basin_volumes_Å3": {"La": 22.6, "Ni": 17.9, "Ga": 21.3}}, "structure": {"cell": {"a": 9.517, "b": 5.558, "c": 8.008, "beta": 105.09}, "sites": [["La", "8f", 0.1464, 0.1578, 0.1476], ["Ni", "8f", 0.1328, 0.3656, 0.5021], ["Ga", "4e", 0, 0.6442, 0.25]], "relaxed_in": "r²SCAN", "starting_structure": "a calculated one from the Alexandria database"}, "ground_state": {"method": "r²SCAN", "program": "our DFT code", "energy_above_hull_meV_per_atom": 13, "magnetic_order": "none"}, "run_times": {"this_property": ["Our DFT code, r²SCAN single point with Bader charges (10 atoms, 486 k-points): 26 s on 16 vCPUs (AMD EPYC)."]}}